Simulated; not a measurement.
{"material": "amorphous SiZrO₄ on 4H-SiC", "family": "amorphous insulators on GaN and silicon carbide", "design": {"channel": "4H-SiC", "host": "Zr", "guest": "Si", "share": 0.5, "nitrogen": 0}, "what": "one periodic stack of amorphous SiZrO₄ and 4H-SiC(0001), with two interfaces", "formula": "Zr17C120H24O80Si137", "method": "Quenched from the melt with the learned potential PET-MAD, and partly relaxed in r²SCAN with the channel's inner planes held. The barriers use this stack's line-up, HSE06 edges for the channel, and dielectric-dependent PBE0 edges for the vibrating glass. The channel is two mirrored halves, whose backs are capped with hydrogen and face each other across a gap.", "check_against_measurements": {"summary": "Barriers for holes were compared with 18 photoemission values from three groups, mostly of simple oxides on GaN. A change of insulator within one group's values was 0.63 eV off, against 1.03 eV for predicting no change, but among the metal oxides alone it was hardly better than predicting no change. Barriers for electrons failed the same check (1.6 eV off, no better than no change), and oxynitrides, the interface's own dipole and the other properties are unchecked.", "properties": {"barrier for holes": {"bar": "missed, with an error in a change of 0.63 eV, where 0.5 was allowed and predicting no change gives 1.03", "least_change_taken_as_resolved": "0.65 eV"}}, "failed": {"barrier for electrons": "an error in a change of 1.63 eV, against a bar of 0.50 and 1.60 for predicting no change"}}, "known_limit": "Against 12 measured cases on GaN and SiC, ten of this method's conduction edges were within about 0.8 eV, as often high as low. MgO's was about 3 eV too low, and that of an oxide of Al and Ti 1.5 eV too high. So a change in the barrier for electrons between insulators was no better than predicting none.", "caveats": ["By our own rule, a cell is partly crystallised if its cations' strongest Bragg peak is over half a perfect crystal's. Glassy ones have 0.15 to 0.4 of it, and some lie between.", "The hybrid's gaps of these glasses can miss those of real films by about 2 eV either way. Silica's is 9.9 eV against a measured 8.9 (Afanas'ev and Stesmans, 2000), and MgO's barriers on GaN are 2.3 eV for holes and 0.1 for electrons, against a measured 1.2 and 2.8 (Supardan and colleagues, 2019)."], "against_photoemission": "This very pair wasn't compared. In the check's SiO₂ on 4H-SiC, the insulator's conduction edge over the channel's valence edge is 0.13 eV above one group's measured value, and the barrier for holes is 0.88 eV above one group's measured value. This design may miss by another amount.", "quench_ps": 13.8, "partly_crystallised": false, "strongest_bragg_peak_of_the_cations": 0.238, "barriers_ev": {"electrons": 0.958, "holes": 3.214}, "r2scan_gap_at_one_k_point_ev": 2.768, "largest_force_left_ev_angstrom": 0.06, "structure_from_learned_potential": {"lattice_angstrom": [[9.228, 5.328, 0.0], [-9.228, 5.328, 0.0], [0.0, 0.0, 47.091]], "sites_fractional": [["Si", 0.9966, 0.5042, 0.5815], ["Si", 0.1665, 0.8375, 0.5809], ["Si", 0.9961, 0.0007, 0.5818], ["Si", 0.1666, 0.3402, 0.5831], ["Si", 0.3305, 0.6717, 0.5826], ["Si", 0.33, 0.1677, 0.582], ["Si", 0.5016, 0.5011, 0.5823], ["Si", 0.663, 0.8361, 0.5813], ["Si", 0.5012, 0.004, 0.583], ["Si", 0.6606, 0.3313, 0.5817], ["Si", 0.8314, 0.6694, 0.5819], ["Si", 0.832, 0.1738, 0.5822], ["C", 0.1644, 0.6698, 0.5682], ["C", 0.3337, 0.0031, 0.5691], ["C", 0.1636, 0.1693, 0.5697], ["C", 0.3343, 0.5049, 0.5698], ["C", 0.4972, 0.8363, 0.569], ["C", 0.4955, 0.3325, 0.5682], ["C", 0.6658, 0.6696, 0.5685], ["C", 0.832, 0.004, 0.5692], ["C", 0.6647, 0.168, 0.568], ["C", 0.8286, 0.5009, 0.5692], ["C", 0.9989, 0.8357, 0.5684], ["C", 0.0003, 0.3384, 0.569], ["Si", 0.1663, 0.6671, 0.5284], ["Si", 0.334, 0.0008, 0.5286], ["Si", 0.1662, 0.1674, 0.5289], ["Si", 0.3335, 0.5009, 0.5291], ["Si", 0.4994, 0.8338, 0.5287], ["Si", 0.499, 0.3328, 0.5285], ["Si", 0.6663, 0.6669, 0.5285], ["Si", 0.8331, 0.0008, 0.5287], ["Si", 0.6661, 0.1666, 0.5285], ["Si", 0.8323, 0.5, 0.5287], ["Si", 0.9997, 0.8335, 0.5283], ["Si", 0.0002, 0.3342, 0.5287], ["C", 0.1667, 0.5, 0.5152], ["C", 0.3333, 0.8333, 0.5152], ["C", 0.1667, 1.0, 0.5152], ["C", 0.3333, 0.3333, 0.5152], ["C", 0.5, 0.6667, 0.5152], ["C", 0.5, 0.1667, 0.5152], ["C", 0.6667, 0.5, 0.5152], ["C", 0.8333, 0.8333, 0.5152], ["C", 0.6667, 1.0, 0.5152], ["C", 0.8333, 0.3333, 0.5152], ["C", 0.0, 0.6667, 0.5152], ["C", 0.0, 0.1667, 0.5152], ["Si", 0.1667, 0.5, 0.475], ["Si", 0.3333, 0.8333, 0.475], ["Si", 0.1667, 1.0, 0.475], ["Si", 0.3333, 0.3333, 0.475], ["Si", 0.5, 0.6667, 0.475], ["Si", 0.5, 0.1667, 0.475], ["Si", 0.6667, 0.5, 0.475], ["Si", 0.8333, 0.8333, 0.475], ["Si", 0.6667, 1.0, 0.475], ["Si", 0.8333, 0.3333, 0.475], ["Si", 0.0, 0.6667, 0.475], ["Si", 0.0, 0.1667, 0.475], ["C", 0.1667, 0.6667, 0.4616], ["C", 0.3333, 0.0, 0.4616], ["C", 0.1667, 0.1667, 0.4616], ["C", 0.3333, 0.5, 0.4616], ["C", 0.5, 0.8333, 0.4616], ["C", 0.5, 0.3333, 0.4616], ["C", 0.6667, 0.6667, 0.4616], ["C", 0.8333, 0.0, 0.4616], ["C", 0.6667, 0.1667, 0.4616], ["C", 0.8333, 0.5, 0.4616], ["C", 0.0, 0.8333, 0.4616], ["C", 0.0, 0.3333, 0.4616], ["Si", 0.1667, 0.6667, 0.4215], ["Si", 0.3333, 0.0, 0.4215], ["Si", 0.1667, 0.1667, 0.4215], ["Si", 0.3333, 0.5, 0.4215], ["Si", 0.5, 0.8333, 0.4215], ["Si", 0.5, 0.3333, 0.4215], ["Si", 0.6667, 0.6667, 0.4215], ["Si", 0.8333, 0.0, 0.4215], ["Si", 0.6667, 0.1667, 0.4215], ["Si", 0.8333, 0.5, 0.4215], ["Si", 0.0, 0.8333, 0.4215], ["Si", 0.0, 0.3333, 0.4215], ["C", 1.0, 0.5, 0.4083], ["C", 0.1667, 0.8333, 0.4083], ["C", 0.0, 0.0, 0.4083], ["C", 0.1667, 0.3333, 0.4083], ["C", 0.3333, 0.6667, 0.4083], ["C", 0.3333, 0.1667, 0.4083], ["C", 0.5, 0.5, 0.4083], ["C", 0.6667, 0.8333, 0.4083], ["C", 0.5, 1.0, 0.4083], ["C", 0.6667, 0.3333, 0.4083], ["C", 0.8333, 0.6667, 0.4083], ["C", 0.8333, 0.1667, 0.4083], ["Si", 1.0, 0.5, 0.3681], ["Si", 0.1667, 0.8333, 0.3681], ["Si", 0.0, 0.0, 0.3681], ["Si", 0.1667, 0.3333, 0.3681], ["Si", 0.3333, 0.6667, 0.3681], ["Si", 0.3333, 0.1667, 0.3681], ["Si", 0.5, 0.5, 0.3681], ["Si", 0.6667, 0.8333, 0.3681], ["Si", 0.5, 1.0, 0.3681], ["Si", 0.6667, 0.3333, 0.3681], ["Si", 0.8333, 0.6667, 0.3681], ["Si", 0.8333, 0.1667, 0.3681], ["C", 0.1667, 0.6667, 0.3547], ["C", 0.3333, 0.0, 0.3547], ["C", 0.1667, 0.1667, 0.3547], ["C", 0.3333, 0.5, 0.3547], ["C", 0.5, 0.8333, 0.3547], ["C", 0.5, 0.3333, 0.3547], ["C", 0.6667, 0.6667, 0.3547], ["C", 0.8333, 0.0, 0.3547], ["C", 0.6667, 0.1667, 0.3547], ["C", 0.8333, 0.5, 0.3547], ["C", 0.0, 0.8333, 0.3547], ["C", 0.0, 0.3333, 0.3547], ["H", 0.1667, 0.6667, 0.332], ["H", 0.3333, 0.0, 0.332], ["H", 0.1667, 0.1667, 0.332], ["H", 0.3333, 0.5, 0.332], ["H", 0.5, 0.8333, 0.332], ["H", 0.5, 0.3333, 0.332], ["H", 0.6667, 0.6667, 0.332], ["H", 0.8333, 0.0, 0.332], ["H", 0.6667, 0.1667, 0.332], ["H", 0.8333, 0.5, 0.332], ["H", 0.0, 0.8333, 0.332], ["H", 0.0, 0.3333, 0.332], ["Si", 0.0019, 0.5002, 0.9998], ["Si", 0.1627, 0.8265, 0.998], ["Si", 0.003, 0.9993, 0.9994], ["Si", 0.1687, 0.3319, 0.9992], ["Si", 0.3363, 0.6673, 0.003], ["Si", 0.3341, 0.167, 0.9995], ["Si", 0.4984, 0.4985, 0.0003], ["Si", 0.6677, 0.8325, 0.0013], ["Si", 0.504, 0.9989, 0.9995], ["Si", 0.6695, 0.3337, 0.0008], ["Si", 0.8279, 0.6643, 0.9985], ["Si", 0.8329, 0.1638, 0.0006], ["C", 0.1665, 0.6659, 0.0139], ["C", 0.3332, 0.9964, 0.011], ["C", 0.1677, 0.1664, 0.0134], ["C", 0.3322, 0.4972, 0.0142], ["C", 0.5033, 0.8349, 0.0144], ["C", 0.5009, 0.3323, 0.0132], ["C", 0.6652, 0.666, 0.0137], ["C", 0.8355, 0.9986, 0.0135], ["C", 0.6672, 0.1655, 0.0138], ["C", 0.8359, 0.5021, 0.0131], ["C", 0.9987, 0.8303, 0.0121], ["C", 0.0004, 0.3316, 0.0124], ["Si", 0.1659, 0.6668, 0.0536], ["Si", 0.3331, 0.999, 0.0525], ["Si", 0.1668, 0.1669, 0.0533], ["Si", 0.3329, 0.4988, 0.0538], ["Si", 0.501, 0.8341, 0.0541], ["Si", 0.4999, 0.3331, 0.0533], ["Si", 0.6666, 0.6667, 0.0536], ["Si", 0.834, 0.9997, 0.0535], ["Si", 0.6666, 0.1664, 0.0536], ["Si", 0.8341, 0.5009, 0.0532], ["Si", 0.9998, 0.8325, 0.0527], ["Si", 0.0001, 0.333, 0.0531], ["C", 0.1667, 0.5, 0.0667], ["C", 0.3333, 0.8333, 0.0667], ["C", 0.1667, 1.0, 0.0667], ["C", 0.3333, 0.3333, 0.0667], ["C", 0.5, 0.6667, 0.0667], ["C", 0.5, 0.1667, 0.0667], ["C", 0.6667, 0.5, 0.0667], ["C", 0.8333, 0.8333, 0.0667], ["C", 0.6667, 1.0, 0.0667], ["C", 0.8333, 0.3333, 0.0667], ["C", 0.0, 0.6667, 0.0667], ["C", 0.0, 0.1667, 0.0667], ["Si", 0.1667, 0.5, 0.1069], ["Si", 0.3333, 0.8333, 0.1069], ["Si", 0.1667, 1.0, 0.1069], ["Si", 0.3333, 0.3333, 0.1069], ["Si", 0.5, 0.6667, 0.1069], ["Si", 0.5, 0.1667, 0.1069], ["Si", 0.6667, 0.5, 0.1069], ["Si", 0.8333, 0.8333, 0.1069], ["Si", 0.6667, 1.0, 0.1069], ["Si", 0.8333, 0.3333, 0.1069], ["Si", 0.0, 0.6667, 0.1069], ["Si", 0.0, 0.1667, 0.1069], ["C", 0.1667, 0.6667, 0.1203], ["C", 0.3333, 0.0, 0.1203], ["C", 0.1667, 0.1667, 0.1203], ["C", 0.3333, 0.5, 0.1203], ["C", 0.5, 0.8333, 0.1203], ["C", 0.5, 0.3333, 0.1203], ["C", 0.6667, 0.6667, 0.1203], ["C", 0.8333, 0.0, 0.1203], ["C", 0.6667, 0.1667, 0.1203], ["C", 0.8333, 0.5, 0.1203], ["C", 0.0, 0.8333, 0.1203], ["C", 0.0, 0.3333, 0.1203], ["Si", 0.1667, 0.6667, 0.1604], ["Si", 0.3333, 0.0, 0.1604], ["Si", 0.1667, 0.1667, 0.1604], ["Si", 0.3333, 0.5, 0.1604], ["Si", 0.5, 0.8333, 0.1604], ["Si", 0.5, 0.3333, 0.1604], ["Si", 0.6667, 0.6667, 0.1604], ["Si", 0.8333, 0.0, 0.1604], ["Si", 0.6667, 0.1667, 0.1604], ["Si", 0.8333, 0.5, 0.1604], ["Si", 0.0, 0.8333, 0.1604], ["Si", 0.0, 0.3333, 0.1604], ["C", 1.0, 0.5, 0.1737], ["C", 0.1667, 0.8333, 0.1737], ["C", 0.0, 0.0, 0.1737], ["C", 0.1667, 0.3333, 0.1737], ["C", 0.3333, 0.6667, 0.1737], ["C", 0.3333, 0.1667, 0.1737], ["C", 0.5, 0.5, 0.1737], ["C", 0.6667, 0.8333, 0.1737], ["C", 0.5, 1.0, 0.1737], ["C", 0.6667, 0.3333, 0.1737], ["C", 0.8333, 0.6667, 0.1737], ["C", 0.8333, 0.1667, 0.1737], ["Si", 1.0, 0.5, 0.2139], ["Si", 0.1667, 0.8333, 0.2139], ["Si", 0.0, 0.0, 0.2139], ["Si", 0.1667, 0.3333, 0.2139], ["Si", 0.3333, 0.6667, 0.2139], ["Si", 0.3333, 0.1667, 0.2139], ["Si", 0.5, 0.5, 0.2139], ["Si", 0.6667, 0.8333, 0.2139], ["Si", 0.5, 1.0, 0.2139], ["Si", 0.6667, 0.3333, 0.2139], ["Si", 0.8333, 0.6667, 0.2139], ["Si", 0.8333, 0.1667, 0.2139], ["C", 0.1667, 0.6667, 0.2273], ["C", 0.3333, 0.0, 0.2273], ["C", 0.1667, 0.1667, 0.2273], ["C", 0.3333, 0.5, 0.2273], ["C", 0.5, 0.8333, 0.2273], ["C", 0.5, 0.3333, 0.2273], ["C", 0.6667, 0.6667, 0.2273], ["C", 0.8333, 0.0, 0.2273], ["C", 0.6667, 0.1667, 0.2273], ["C", 0.8333, 0.5, 0.2273], ["C", 0.0, 0.8333, 0.2273], ["C", 0.0, 0.3333, 0.2273], ["H", 0.1667, 0.6667, 0.25], ["H", 0.3333, 0.0, 0.25], ["H", 0.1667, 0.1667, 0.25], ["H", 0.3333, 0.5, 0.25], ["H", 0.5, 0.8333, 0.25], ["H", 0.5, 0.3333, 0.25], ["H", 0.6667, 0.6667, 0.25], ["H", 0.8333, 0.0, 0.25], ["H", 0.6667, 0.1667, 0.25], ["H", 0.8333, 0.5, 0.25], ["H", 0.0, 0.8333, 0.25], ["H", 0.0, 0.3333, 0.25], ["Zr", 0.3923, 0.0401, 0.7815], ["O", 0.2248, 0.8559, 0.7902], ["O", 0.6424, 0.3146, 0.6162], ["O", 0.935, 0.9438, 0.6731], ["Zr", 0.1946, 0.9809, 0.8723], ["O", 0.5155, 0.4889, 0.6163], ["O", 0.3138, 0.6834, 0.617], ["O", 0.2167, 0.3533, 0.8038], ["Zr", 0.2022, 0.5294, 0.9433], ["Zr", 0.1409, 0.9816, 0.644], ["Zr", 0.473, 0.9522, 0.8448], ["O", 0.0039, 0.809, 0.8667], ["O", 0.056, 0.2162, 0.6637], ["Si", 0.0569, 0.2762, 0.7329], ["Si", 0.3286, 0.078, 0.7034], ["O", 0.258, 0.8585, 0.847], ["O", 0.4241, 0.5305, 0.8607], ["O", 0.9904, 0.2808, 0.8656], ["Zr", 0.4689, 0.8684, 0.7203], ["O", 0.4213, 0.4159, 0.7635], ["O", 0.0797, 0.7843, 0.668], ["O", 0.6698, 0.8466, 0.965], ["O", 0.8133, 0.0067, 0.8657], ["O", 0.9266, 0.347, 0.917], ["Si", 0.6355, 0.6614, 0.704], ["O", 0.9587, 0.642, 0.9182], ["O", 0.8887, 0.4762, 0.8608], ["O", 0.1671, 0.5664, 0.8517], ["O", 0.3285, 0.1937, 0.9035], ["O", 0.5315, 0.9944, 0.9647], ["O", 0.8004, 0.6561, 0.9644], ["O", 0.6962, 0.6138, 0.8486], ["Si", 0.0018, 0.4336, 0.8487], ["O", 0.8266, 0.1897, 0.6164], ["O", 0.9434, 0.1368, 0.7141], ["O", 0.4161, 0.9923, 0.6967], ["O", 0.6626, 0.8372, 0.6162], ["O", 0.4992, 0.5073, 0.9661], ["O", 0.0153, 0.503, 0.9647], ["Si", 0.3894, 0.3626, 0.7309], ["O", 0.5957, 0.7867, 0.7101], ["O", 0.1703, 0.8468, 0.6166], ["Si", 0.1331, 0.5855, 0.7397], ["Si", 0.488, 0.2311, 0.8911], ["O", 0.1616, 0.5015, 0.6631], ["O", 0.3179, 0.1589, 0.6179], ["O", 0.6235, 0.2617, 0.9105], ["Zr", 0.2184, 0.6911, 0.8106], ["O", 0.5109, 0.0125, 0.618], ["O", 0.6907, 0.527, 0.9125], ["O", 0.7628, 0.0677, 0.6701], ["Zr", 0.6343, 0.644, 0.9368], ["O", 0.0295, 0.6511, 0.7307], ["O", 0.6572, 0.6488, 0.6698], ["Si", 0.1183, 0.7664, 0.9292], ["O", 0.4335, 0.0755, 0.8744], ["O", 0.2244, 0.707, 0.9172], ["O", 0.337, 0.3863, 0.6621], ["Si", 0.0438, 0.282, 0.799], ["O", 0.1057, 0.099, 0.8578], ["Si", 0.0262, 0.2967, 0.9018], ["Zr", 0.0004, 0.7861, 0.7084], ["O", 0.4986, 0.9845, 0.7536], ["O", 0.1891, 0.4367, 0.9027], ["O", 0.2185, 0.3064, 0.7258], ["O", 0.4191, 0.7761, 0.8193], ["O", 0.2895, 0.1175, 0.6721], ["O", 0.4837, 0.4225, 0.8161], ["O", 0.8347, 0.6845, 0.6169], ["Zr", 0.8377, 0.63, 0.8775], ["O", 0.7412, 0.7883, 0.9017], ["O", 0.5261, 0.0882, 0.8135], ["O", 0.3245, 0.169, 0.9651], ["O", 0.0309, 0.1579, 0.9121], ["O", 0.4108, 0.2221, 0.724], ["O", 0.1748, 0.9709, 0.7195], ["Zr", 0.3531, 0.631, 0.8831], ["O", 0.9915, 0.9855, 0.6173], ["O", 0.7938, 0.7111, 0.7178], ["O", 0.5069, 0.501, 0.7133], ["O", 0.9994, 0.5237, 0.6164], ["Si", 0.5328, 0.4802, 0.8478], ["O", 0.1613, 0.5813, 0.7733], ["Zr", 0.1717, 0.1211, 0.9364], ["O", 0.0535, 0.4226, 0.7261], ["Si", 0.701, 0.9059, 0.8907], ["O", 0.6849, 0.3374, 0.9668], ["O", 0.3408, 0.6717, 0.9689], ["O", 0.1484, 0.8073, 0.9632], ["Si", 0.1862, 0.3703, 0.652], ["O", 0.0158, 0.0076, 0.965], ["Si", 0.9679, 0.1147, 0.8514], ["Zr", 0.1506, 0.6544, 0.6416], ["O", 0.1745, 0.34, 0.9638], ["O", 0.9531, 0.1345, 0.8179], ["Si", 0.3559, 0.3378, 0.7937], ["O", 0.5402, 0.846, 0.8755], ["O", 0.9921, 0.3894, 0.8149], ["O", 0.6929, 0.9975, 0.918], ["O", 0.4414, 0.628, 0.9195], ["Si", 0.6756, 0.9978, 0.9517], ["Zr", 0.7938, 0.4222, 0.932], ["Zr", 0.4739, 0.3288, 0.645], ["O", 0.287, 0.6889, 0.7241], ["Si", 0.9183, 0.0931, 0.6805], ["O", 0.8143, 0.1389, 0.9657], ["Zr", 0.7783, 0.7954, 0.6417], ["Zr", 0.666, 0.1567, 0.6433], ["O", 0.1698, 0.3515, 0.6175], ["O", 0.5918, 0.2637, 0.6669], ["O", 0.3134, 0.1718, 0.7897], ["O", 0.0062, 0.2391, 0.7662], ["O", 0.1528, 0.9253, 0.9158], ["O", 0.5308, 0.3515, 0.8664]]}, "structure_after_r2scan": {"lattice_angstrom": [[9.228, 5.328, 0.0], [-9.228, 5.328, 0.0], [0.0, 0.0, 47.091]], "sites_fractional": [["Si", 0.9979, 0.5035, 0.5817], ["Si", 0.1674, 0.8364, 0.5806], ["Si", 0.9977, 0.0005, 0.5817], ["Si", 0.1683, 0.3393, 0.5828], ["Si", 0.332, 0.671, 0.5822], ["Si", 0.3309, 0.1669, 0.5815], ["Si", 0.5026, 0.5, 0.5823], ["Si", 0.6638, 0.8353, 0.5811], ["Si", 0.5022, 0.003, 0.5827], ["Si", 0.6619, 0.3303, 0.5816], ["Si", 0.8319, 0.6695, 0.5822], ["Si", 0.8335, 0.173, 0.582], ["C", 0.1652, 0.6689, 0.5681], ["C", 0.3347, 0.0023, 0.5689], ["C", 0.1646, 0.1689, 0.5695], ["C", 0.3355, 0.5041, 0.5696], ["C", 0.4984, 0.8357, 0.5688], ["C", 0.4967, 0.3319, 0.5681], ["C", 0.6663, 0.6689, 0.5685], ["C", 0.833, 0.0034, 0.5692], ["C", 0.6661, 0.1673, 0.5679], ["C", 0.8298, 0.5009, 0.5694], ["C", 0.9997, 0.8351, 0.5684], ["C", 0.0017, 0.3378, 0.569], ["Si", 0.1663, 0.6668, 0.5283], ["Si", 0.3342, 0.0006, 0.5285], ["Si", 0.1662, 0.1672, 0.5288], ["Si", 0.3339, 0.5009, 0.529], ["Si", 0.4996, 0.8337, 0.5286], ["Si", 0.4991, 0.3326, 0.5284], ["Si", 0.6664, 0.6667, 0.5286], ["Si", 0.8334, 0.0008, 0.5287], ["Si", 0.6662, 0.1664, 0.5284], ["Si", 0.8324, 0.5, 0.5288], ["Si", 0.9997, 0.8333, 0.5284], ["Si", 0.0004, 0.3342, 0.5288], ["C", 0.1667, 0.5, 0.5152], ["C", 0.3333, 0.8333, 0.5152], ["C", 0.1667, 1.0, 0.5152], ["C", 0.3333, 0.3333, 0.5152], ["C", 0.5, 0.6667, 0.5152], ["C", 0.5, 0.1667, 0.5152], ["C", 0.6667, 0.5, 0.5152], ["C", 0.8333, 0.8333, 0.5152], ["C", 0.6667, 1.0, 0.5152], ["C", 0.8333, 0.3333, 0.5152], ["C", 0.0, 0.6667, 0.5152], ["C", 0.0, 0.1667, 0.5152], ["Si", 0.1667, 0.5, 0.475], ["Si", 0.3333, 0.8333, 0.475], ["Si", 0.1667, 1.0, 0.475], ["Si", 0.3333, 0.3333, 0.475], ["Si", 0.5, 0.6667, 0.475], ["Si", 0.5, 0.1667, 0.475], ["Si", 0.6667, 0.5, 0.475], ["Si", 0.8333, 0.8333, 0.475], ["Si", 0.6667, 1.0, 0.475], ["Si", 0.8333, 0.3333, 0.475], ["Si", 0.0, 0.6667, 0.475], ["Si", 0.0, 0.1667, 0.475], ["C", 0.1667, 0.6667, 0.4616], ["C", 0.3333, 0.0, 0.4616], ["C", 0.1667, 0.1667, 0.4616], ["C", 0.3333, 0.5, 0.4616], ["C", 0.5, 0.8333, 0.4616], ["C", 0.5, 0.3333, 0.4616], ["C", 0.6667, 0.6667, 0.4616], ["C", 0.8333, 0.0, 0.4616], ["C", 0.6667, 0.1667, 0.4616], ["C", 0.8333, 0.5, 0.4616], ["C", 0.0, 0.8333, 0.4616], ["C", 0.0, 0.3333, 0.4616], ["Si", 0.1667, 0.6667, 0.4215], ["Si", 0.3333, 0.0, 0.4215], ["Si", 0.1667, 0.1667, 0.4215], ["Si", 0.3333, 0.5, 0.4215], ["Si", 0.5, 0.8333, 0.4215], ["Si", 0.5, 0.3333, 0.4215], ["Si", 0.6667, 0.6667, 0.4215], ["Si", 0.8333, 0.0, 0.4215], ["Si", 0.6667, 0.1667, 0.4215], ["Si", 0.8333, 0.5, 0.4215], ["Si", 0.0, 0.8333, 0.4215], ["Si", 0.0, 0.3333, 0.4215], ["C", 1.0, 0.5, 0.4083], ["C", 0.1667, 0.8333, 0.4083], ["C", 0.0, 0.0, 0.4083], ["C", 0.1667, 0.3333, 0.4083], ["C", 0.3333, 0.6667, 0.4083], ["C", 0.3333, 0.1667, 0.4083], ["C", 0.5, 0.5, 0.4083], ["C", 0.6667, 0.8333, 0.4083], ["C", 0.5, 1.0, 0.4083], ["C", 0.6667, 0.3333, 0.4083], ["C", 0.8333, 0.6667, 0.4083], ["C", 0.8333, 0.1667, 0.4083], ["Si", 1.0, 0.5, 0.3681], ["Si", 0.1667, 0.8333, 0.3681], ["Si", 0.0, 0.0, 0.3681], ["Si", 0.1667, 0.3333, 0.3681], ["Si", 0.3333, 0.6667, 0.3681], ["Si", 0.3333, 0.1667, 0.3681], ["Si", 0.5, 0.5, 0.3681], ["Si", 0.6667, 0.8333, 0.3681], ["Si", 0.5, 1.0, 0.3681], ["Si", 0.6667, 0.3333, 0.3681], ["Si", 0.8333, 0.6667, 0.3681], ["Si", 0.8333, 0.1667, 0.3681], ["C", 0.1667, 0.6667, 0.3547], ["C", 0.3333, 0.0, 0.3547], ["C", 0.1667, 0.1667, 0.3547], ["C", 0.3333, 0.5, 0.3547], ["C", 0.5, 0.8333, 0.3547], ["C", 0.5, 0.3333, 0.3547], ["C", 0.6667, 0.6667, 0.3547], ["C", 0.8333, 0.0, 0.3547], ["C", 0.6667, 0.1667, 0.3547], ["C", 0.8333, 0.5, 0.3547], ["C", 0.0, 0.8333, 0.3547], ["C", 0.0, 0.3333, 0.3547], ["H", 0.1667, 0.6667, 0.332], ["H", 0.3333, 0.0, 0.332], ["H", 0.1667, 0.1667, 0.332], ["H", 0.3333, 0.5, 0.332], ["H", 0.5, 0.8333, 0.332], ["H", 0.5, 0.3333, 0.332], ["H", 0.6667, 0.6667, 0.332], ["H", 0.8333, 0.0, 0.332], ["H", 0.6667, 0.1667, 0.332], ["H", 0.8333, 0.5, 0.332], ["H", 0.0, 0.8333, 0.332], ["H", 0.0, 0.3333, 0.332], ["Si", 0.9996, 0.4979, 0.0004], ["Si", 0.1633, 0.8254, 0.9982], ["Si", 0.0036, 0.998, 0.9994], ["Si", 0.1682, 0.3305, 0.9995], ["Si", 0.3347, 0.6642, 0.0024], ["Si", 0.3347, 0.1661, 0.9996], ["Si", 0.4991, 0.4976, 0.0003], ["Si", 0.6678, 0.8309, 0.0014], ["Si", 0.5039, 0.997, 0.9991], ["Si", 0.6689, 0.3321, 0.0009], ["Si", 0.8294, 0.6636, 0.9991], ["Si", 0.8322, 0.1619, 0.0003], ["C", 0.1662, 0.6643, 0.0137], ["C", 0.3336, 0.9954, 0.0108], ["C", 0.1679, 0.1652, 0.0133], ["C", 0.3327, 0.496, 0.0141], ["C", 0.502, 0.8323, 0.0139], ["C", 0.5011, 0.3314, 0.0132], ["C", 0.6657, 0.6649, 0.0137], ["C", 0.8358, 0.9976, 0.0133], ["C", 0.6668, 0.1641, 0.0135], ["C", 0.8347, 0.5002, 0.0134], ["C", 0.9997, 0.8296, 0.0122], ["C", 0.9994, 0.3298, 0.0125], ["Si", 0.1659, 0.6664, 0.0536], ["Si", 0.3333, 0.9988, 0.0525], ["Si", 0.1668, 0.1667, 0.0533], ["Si", 0.333, 0.4986, 0.0537], ["Si", 0.5005, 0.8334, 0.0538], ["Si", 0.4998, 0.3329, 0.0533], ["Si", 0.6665, 0.6665, 0.0536], ["Si", 0.8341, 0.9995, 0.0535], ["Si", 0.6664, 0.166, 0.0535], ["Si", 0.8339, 0.5006, 0.0534], ["Si", 0.9999, 0.8324, 0.0528], ["Si", 0.9997, 0.3324, 0.0531], ["C", 0.1667, 0.5, 0.0667], ["C", 0.3333, 0.8333, 0.0667], ["C", 0.1667, 1.0, 0.0667], ["C", 0.3333, 0.3333, 0.0667], ["C", 0.5, 0.6667, 0.0667], ["C", 0.5, 0.1667, 0.0667], ["C", 0.6667, 0.5, 0.0667], ["C", 0.8333, 0.8333, 0.0667], ["C", 0.6667, 1.0, 0.0667], ["C", 0.8333, 0.3333, 0.0667], ["C", 0.0, 0.6667, 0.0667], ["C", 0.0, 0.1667, 0.0667], ["Si", 0.1667, 0.5, 0.1069], ["Si", 0.3333, 0.8333, 0.1069], ["Si", 0.1667, 1.0, 0.1069], ["Si", 0.3333, 0.3333, 0.1069], ["Si", 0.5, 0.6667, 0.1069], ["Si", 0.5, 0.1667, 0.1069], ["Si", 0.6667, 0.5, 0.1069], ["Si", 0.8333, 0.8333, 0.1069], ["Si", 0.6667, 1.0, 0.1069], ["Si", 0.8333, 0.3333, 0.1069], ["Si", 0.0, 0.6667, 0.1069], ["Si", 0.0, 0.1667, 0.1069], ["C", 0.1667, 0.6667, 0.1203], ["C", 0.3333, 0.0, 0.1203], ["C", 0.1667, 0.1667, 0.1203], ["C", 0.3333, 0.5, 0.1203], ["C", 0.5, 0.8333, 0.1203], ["C", 0.5, 0.3333, 0.1203], ["C", 0.6667, 0.6667, 0.1203], ["C", 0.8333, 0.0, 0.1203], ["C", 0.6667, 0.1667, 0.1203], ["C", 0.8333, 0.5, 0.1203], ["C", 0.0, 0.8333, 0.1203], ["C", 0.0, 0.3333, 0.1203], ["Si", 0.1667, 0.6667, 0.1604], ["Si", 0.3333, 0.0, 0.1604], ["Si", 0.1667, 0.1667, 0.1604], ["Si", 0.3333, 0.5, 0.1604], ["Si", 0.5, 0.8333, 0.1604], ["Si", 0.5, 0.3333, 0.1604], ["Si", 0.6667, 0.6667, 0.1604], ["Si", 0.8333, 0.0, 0.1604], ["Si", 0.6667, 0.1667, 0.1604], ["Si", 0.8333, 0.5, 0.1604], ["Si", 0.0, 0.8333, 0.1604], ["Si", 0.0, 0.3333, 0.1604], ["C", 1.0, 0.5, 0.1737], ["C", 0.1667, 0.8333, 0.1737], ["C", 0.0, 0.0, 0.1737], ["C", 0.1667, 0.3333, 0.1737], ["C", 0.3333, 0.6667, 0.1737], ["C", 0.3333, 0.1667, 0.1737], ["C", 0.5, 0.5, 0.1737], ["C", 0.6667, 0.8333, 0.1737], ["C", 0.5, 1.0, 0.1737], ["C", 0.6667, 0.3333, 0.1737], ["C", 0.8333, 0.6667, 0.1737], ["C", 0.8333, 0.1667, 0.1737], ["Si", 1.0, 0.5, 0.2139], ["Si", 0.1667, 0.8333, 0.2139], ["Si", 0.0, 0.0, 0.2139], ["Si", 0.1667, 0.3333, 0.2139], ["Si", 0.3333, 0.6667, 0.2139], ["Si", 0.3333, 0.1667, 0.2139], ["Si", 0.5, 0.5, 0.2139], ["Si", 0.6667, 0.8333, 0.2139], ["Si", 0.5, 1.0, 0.2139], ["Si", 0.6667, 0.3333, 0.2139], ["Si", 0.8333, 0.6667, 0.2139], ["Si", 0.8333, 0.1667, 0.2139], ["C", 0.1667, 0.6667, 0.2273], ["C", 0.3333, 0.0, 0.2273], ["C", 0.1667, 0.1667, 0.2273], ["C", 0.3333, 0.5, 0.2273], ["C", 0.5, 0.8333, 0.2273], ["C", 0.5, 0.3333, 0.2273], ["C", 0.6667, 0.6667, 0.2273], ["C", 0.8333, 0.0, 0.2273], ["C", 0.6667, 0.1667, 0.2273], ["C", 0.8333, 0.5, 0.2273], ["C", 0.0, 0.8333, 0.2273], ["C", 0.0, 0.3333, 0.2273], ["H", 0.1667, 0.6667, 0.25], ["H", 0.3333, 0.0, 0.25], ["H", 0.1667, 0.1667, 0.25], ["H", 0.3333, 0.5, 0.25], ["H", 0.5, 0.8333, 0.25], ["H", 0.5, 0.3333, 0.25], ["H", 0.6667, 0.6667, 0.25], ["H", 0.8333, 0.0, 0.25], ["H", 0.6667, 0.1667, 0.25], ["H", 0.8333, 0.5, 0.25], ["H", 0.0, 0.8333, 0.25], ["H", 0.0, 0.3333, 0.25], ["Zr", 0.395, 0.0342, 0.7819], ["O", 0.2278, 0.8481, 0.789], ["O", 0.6431, 0.3093, 0.6159], ["O", 0.9544, 0.9476, 0.6736], ["Zr", 0.2012, 0.9764, 0.8719], ["O", 0.5176, 0.4857, 0.6161], ["O", 0.3177, 0.6835, 0.6166], ["O", 0.2284, 0.3537, 0.8031], ["Zr", 0.1873, 0.5187, 0.9435], ["Zr", 0.1483, 0.9819, 0.6434], ["Zr", 0.4769, 0.9432, 0.8446], ["O", 0.0106, 0.8059, 0.8664], ["O", 0.0624, 0.2189, 0.6637], ["Si", 0.0686, 0.2776, 0.7329], ["Si", 0.3457, 0.0804, 0.7026], ["O", 0.2625, 0.858, 0.8452], ["O", 0.4274, 0.5089, 0.8612], ["O", 0.0014, 0.2805, 0.866], ["Zr", 0.4837, 0.873, 0.721], ["O", 0.4359, 0.4132, 0.7633], ["O", 0.0922, 0.7871, 0.668], ["O", 0.6715, 0.8435, 0.9649], ["O", 0.8216, 0.0069, 0.8658], ["O", 0.946, 0.3519, 0.918], ["Si", 0.6498, 0.6682, 0.705], ["O", 0.9611, 0.6396, 0.9188], ["O", 0.8984, 0.4749, 0.8618], ["O", 0.1779, 0.5661, 0.8531], ["O", 0.3371, 0.185, 0.9036], ["O", 0.5318, 0.9904, 0.9642], ["O", 0.8064, 0.6561, 0.9648], ["O", 0.7002, 0.5964, 0.8491], ["Si", 0.0129, 0.435, 0.8496], ["O", 0.8288, 0.1883, 0.6162], ["O", 0.9542, 0.1378, 0.7142], ["O", 0.4358, 0.9967, 0.6961], ["O", 0.664, 0.8382, 0.6159], ["O", 0.5031, 0.506, 0.9659], ["O", 0.0057, 0.4974, 0.9651], ["Si", 0.4027, 0.3651, 0.7303], ["O", 0.6145, 0.7939, 0.7139], ["O", 0.1714, 0.8444, 0.6162], ["Si", 0.1459, 0.5867, 0.739], ["Si", 0.4957, 0.217, 0.8917], ["O", 0.1724, 0.5029, 0.6625], ["O", 0.3194, 0.157, 0.6174], ["O", 0.6348, 0.2534, 0.9106], ["Zr", 0.2206, 0.6852, 0.8104], ["O", 0.5126, 0.0108, 0.6178], ["O", 0.6934, 0.5181, 0.9129], ["O", 0.7717, 0.0533, 0.669], ["Zr", 0.6431, 0.6406, 0.9375], ["O", 0.0426, 0.6521, 0.73], ["O", 0.6649, 0.6658, 0.6705], ["Si", 0.1223, 0.7633, 0.9295], ["O", 0.4387, 0.0572, 0.8765], ["O", 0.2246, 0.7004, 0.9175], ["O", 0.3433, 0.3815, 0.6618], ["Si", 0.0557, 0.2852, 0.799], ["O", 0.1139, 0.0966, 0.8573], ["Si", 0.0374, 0.293, 0.902], ["Zr", 0.0162, 0.7903, 0.7082], ["O", 0.5067, 0.9888, 0.7539], ["O", 0.2017, 0.4304, 0.904], ["O", 0.2302, 0.3059, 0.7265], ["O", 0.4201, 0.7666, 0.8192], ["O", 0.3003, 0.1129, 0.6714], ["O", 0.4907, 0.4079, 0.816], ["O", 0.8341, 0.6875, 0.6172], ["Zr", 0.8438, 0.6299, 0.8786], ["O", 0.7545, 0.7845, 0.9008], ["O", 0.5286, 0.0817, 0.8142], ["O", 0.328, 0.1691, 0.9651], ["O", 0.036, 0.1501, 0.9113], ["O", 0.427, 0.2287, 0.7218], ["O", 0.1958, 0.9721, 0.7197], ["Zr", 0.3659, 0.6198, 0.8832], ["O", 0.9954, 0.9865, 0.6174], ["O", 0.8082, 0.7097, 0.7175], ["O", 0.5182, 0.5074, 0.7134], ["O", 0.003, 0.5224, 0.6165], ["Si", 0.5376, 0.4611, 0.8481], ["O", 0.17, 0.5784, 0.7728], ["Zr", 0.1762, 0.1138, 0.9365], ["O", 0.0676, 0.4244, 0.7252], ["Si", 0.7087, 0.8993, 0.8903], ["O", 0.6829, 0.3357, 0.9666], ["O", 0.3324, 0.6601, 0.9682], ["O", 0.15, 0.8054, 0.9632], ["Si", 0.1946, 0.3704, 0.6516], ["O", 0.0194, 0.0051, 0.9648], ["Si", 0.9766, 0.1138, 0.8514], ["Zr", 0.1561, 0.6534, 0.6414], ["O", 0.1716, 0.3375, 0.9642], ["O", 0.9628, 0.1384, 0.8181], ["Si", 0.3644, 0.3328, 0.7929], ["O", 0.5502, 0.8351, 0.874], ["O", 0.0079, 0.3951, 0.8155], ["O", 0.6948, 0.9875, 0.9176], ["O", 0.4615, 0.6337, 0.9186], ["Si", 0.6757, 0.9928, 0.9514], ["Zr", 0.799, 0.4172, 0.933], ["Zr", 0.4803, 0.325, 0.6442], ["O", 0.3019, 0.6918, 0.7242], ["Si", 0.93, 0.0914, 0.6806], ["O", 0.8131, 0.1362, 0.9652], ["Zr", 0.7853, 0.8059, 0.6416], ["Zr", 0.6693, 0.1504, 0.6432], ["O", 0.175, 0.3493, 0.6173], ["O", 0.6005, 0.2625, 0.6665], ["O", 0.3133, 0.1648, 0.7884], ["O", 0.0158, 0.243, 0.7662], ["O", 0.1557, 0.9198, 0.9154], ["O", 0.5351, 0.3291, 0.8655]]}, "definitions": "The barrier for holes is the channel's valence edge less the insulator's, and that for electrons is the insulator's conduction edge less the channel's. By our own rule, the glass's valence edge passes over one filled level for every 20 anions, which in oxides usually puts it 0.2 to 0.7 eV under the highest, and with nitrogen can put it further. Its conduction edge passes over up to as many empty levels that are spread over fewer than ten atoms.", "run_times": ["r²SCAN and HSE06 on the channel's crystal (8 atoms): 8 s on 16 vCPUs (Intel Xeon).", "melt, quench and vibrations of the glass with PET-MAD, 6 runs (108 atoms): 3,154 to 3,234 s each on 4 vCPUs (AMD EPYC).", "r²SCAN relaxation of the glass in the DFT code, 6 runs (108 atoms): 109 to 678 s each on 16 vCPUs (AMD EPYC, Intel Xeon).", "levels of the glass in the DFT code, once with HSE06 and twice with dielectric-dependent PBE0, 6 runs (108 atoms): 219 to 726 s each on 16 vCPUs (AMD EPYC, Intel Xeon).", "melt and quench of the insulator on the channel with PET-MAD, 10 runs (282 atoms): 818 to 1,541 s each on 16 vCPUs (AMD EPYC, Intel Xeon).", "r²SCAN relaxation of the stack in the DFT code, 10 runs (378 atoms): 175 to 393 s each on 16 vCPUs (AMD EPYC, Intel Xeon)."]}